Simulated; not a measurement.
{"formula": "CsRb2SbI6", "space_group": "R3", "property": "electric field gradients and quadrupole couplings", "method": {"name": "r²SCAN+rVV10", "program": "dft", "known_error": "In our tests on 74 crystals, 83 quadrupole couplings of various elements lay typically 10% from the measured ones, and within 25% four times in five, though small ones can be far off."}, "notes": ["The gradients are for atoms at rest. Vzz is the tensor's principal value of largest size. A coupling is the size of eQVzz/h, for the isotope's tabulated quadrupole moment Q (Stone, IAEA, INDC(NDS)-0833, 2021). A site's number counts its element's sites in the structure's order.", "Spin–orbit coupling is left out, which can move the gradients at and beside Sb and I. In our tests it moved some heavy elements' by next to nothing, and Bi's in Bi₂Se₃ by over half.", "The remaining notes are on the crystal's structure and ground state.", "The gap of a halide in r²SCAN+rVV10 is typically 25 to 35% too narrow, by our tests.", "With spin–orbit coupling a gap in r²SCAN+rVV10 is usually too narrow, so it needn't be nearer the real one than the gap without."], "structure": {"cell": {"a": 9.046, "c": 21.684}, "sites": [["Cs", "3a", 0, 0, 0], ["Rb", "3a", 0, 0, 0.2083], ["Rb", "3a", 0, 0, 0.7318], ["Sb", "3a", 0, 0, 0.5158], ["I", "9b", 0.0005, 0.7353, 0.6], ["I", "9b", 0.0727, 0.367, 0.1046]], "relaxed_in": "r²SCAN+rVV10", "starting_structure": "a calculated one from the Alexandria database"}, "values": {"sites": {"Cs": {"Vzz_1e21_V_per_m2": 3.78, "asymmetry": 0.0, "isotope": "133Cs", "quadrupole_coupling_size_MHz": 0.313, "highest_NQR_line_MHz": 0.067}, "Rb1": {"Vzz_1e21_V_per_m2": 2.66, "asymmetry": 0.0, "isotope": "87Rb", "quadrupole_coupling_size_MHz": 8.59, "highest_NQR_line_MHz": 4.29}, "Rb2": {"Vzz_1e21_V_per_m2": 1.42, "asymmetry": 0.0, "isotope": "87Rb", "quadrupole_coupling_size_MHz": 4.59, "highest_NQR_line_MHz": 2.3}, "Sb": {"Vzz_1e21_V_per_m2": -0.25, "asymmetry": 0.0, "isotope": "121Sb", "quadrupole_coupling_size_MHz": 3.34, "highest_NQR_line_MHz": 1.0}, "I1": {"Vzz_1e21_V_per_m2": 40.5, "asymmetry": 0.1, "Vzz_axis": "towards a neighbouring Sb", "isotope": "127I", "quadrupole_coupling_size_MHz": 673, "highest_NQR_line_MHz": 202}, "I2": {"Vzz_1e21_V_per_m2": 37.3, "asymmetry": 0.09, "Vzz_axis": "towards a neighbouring Sb", "isotope": "127I", "quadrupole_coupling_size_MHz": 621, "highest_NQR_line_MHz": 186}}}, "ground_state": {"method": "r²SCAN+rVV10", "program": "dft", "energy_above_hull_meV_per_atom": 76, "magnetic_order": "none"}, "notes_on_the_results": {"notes": ["By Löwdin's projections, I1's p orbital along the axis of Vzz holds 1.59 electrons, and the two across it 1.91 each on average; I2's p orbital along the axis of Vzz holds 1.61 electrons, and the two across it 1.92 each on average. These counts move charge from anions to cations, so they compare only between sites with like neighbours, and to about 0.03 electron. In our tests such counts followed large changes of a gradient, but not always those of about 10%."]}, "run_times": {"this_property": ["r²SCAN+rVV10 single point with electric field gradients (10 atoms, 80 k-points): 40 s on 4 vCPUs (Intel Xeon).", "r²SCAN+rVV10 single point (10 atoms, 80 k-points): 68 s on 4 vCPUs (Intel Xeon).", "Together these used 7.2 vCPU-minutes."]}}